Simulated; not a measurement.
{"formula": "Sr2MgAu3Al4", "space_group": "P-4m2", "property": "Mössbauer parameters", "of": {"nucleus": "197Au"}, "method": {"name": "r²SCAN", "program": "dft", "known_error": "Those of linear gold(I) were 11 to 38% too small, and those of square-planar gold(III) up to 1.9 mm/s off, most of all where the measured one is near zero."}, "notes": ["Spin–orbit coupling is left out, which can move the gradients at and beside Au. In our tests it moved some heavy elements' by next to nothing, and Bi's in Bi₂Se₃ by over half.", "The line was fitted to shifts from −1.47 to +2.45 mm/s, so one outside that range may be further off."], "caution": "Some of these results are doubtful; see the notes after them.", "structure": {"cell": {"a": 4.449, "c": 10.998}, "sites": [["Sr", "2g", 0, 0.5, 0.2556], ["Mg", "1a", 0, 0, 0], ["Au", "1b", 0.5, 0.5, 0], ["Au", "2g", 0, 0.5, 0.6239], ["Al", "1c", 0.5, 0.5, 0.5], ["Al", "1d", 0, 0, 0.5], ["Al", "2g", 0, 0.5, 0.8569]], "relaxed_in": "r²SCAN", "starting_structure": "a calculated one from the Alexandria database"}, "values": {"sites": {"Au1": {"isomer_shift_mm_per_s": null, "quadrupole_splitting_mm_per_s": -0.4, "Vzz_1e21_V_per_m2": -3.75, "asymmetry": 0, "Vzz_axis": "along c"}, "Au2": {"isomer_shift_mm_per_s": null, "quadrupole_splitting_mm_per_s": -0.12, "Vzz_1e21_V_per_m2": -1.07, "asymmetry": 0.77, "Vzz_axis": "at right angles to c"}}}, "ground_state": {"method": "r²SCAN", "program": "dft", "energy_above_hull_meV_per_atom": 47, "magnetic_order": "none"}, "notes_on_the_results": {"notes": ["The parameters are for atoms at rest. Velocities are for the γ ray of 77.3 keV. The splitting has the sign of eQVzz, for the ground level's tabulated quadrupole moment Q of +547 mb (Stone, IAEA, INDC(NDS)-0833, 2021). A site's number counts its element's sites in the structure's order.", "At Au1 the isomer shift comes out as +3.92 mm/s.", "At Au1, a coarser mesh of k-points changes the quadrupole splitting by 0.02 mm/s.", "At Au2 the isomer shift comes out as +5.61 mm/s.", "At Au2, a coarser mesh of k-points changes the quadrupole splitting by 0.02 mm/s.", "By Löwdin's projections in the DFT code, Au1's d orbitals hold 9.62 electrons, and dxy + dx²−y² − (dxz + dyz)/2 − dz² is +0.02, with z along the axis of Vzz; Au2's d orbitals hold 9.56 electrons, and dxy + dx²−y² − (dxz + dyz)/2 − dz² is 0.00, with z along the axis of Vzz. These counts move charge from anions to cations, so they compare only between sites with like neighbours, and to about 0.03 electron. A positive imbalance makes Vzz more positive, but uneven p orbitals, which aren't counted, often outweigh it.", "The isomer shift is against a source in Pt, from the density at the nucleus by a straight line that is fitted to the measured shifts of 12 sites. It misses those by nearly a fifth of their range, so the shift isn't given as a value."]}, "run_times": {"this_property": ["r²SCAN single point with electric field gradients (10 atoms, 1,960 k-points): 2.5 min on 4 vCPUs (Intel Xeon).", "r²SCAN single point with electric field gradients on a coarser k-mesh as a check (10 atoms, 784 k-points): 31 s on 4 vCPUs (Intel Xeon).", "r²SCAN single point (10 atoms, 384 k-points): 27 s on 4 vCPUs (AMD EPYC).", "Together these used 14 vCPU-minutes."]}}